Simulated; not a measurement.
{"formula": "DyAuAl", "space_group": "Pnma", "property": "surface energy and work function", "of": {"face": "(1 0 1)", "termination": "Dy2Au, with Al at 0.28 Å beneath it as cut"}, "method": {"name": "r²SCAN on a slab", "program": "our DFT code", "known_error": "In our r²SCAN tests, work functions were 0.2 eV too low on average and up to 0.7 (37 faces of 16 crystals), and five elements' mean surface energies within 21% of measurement; compounds' are untested."}, "notes": ["The surface stress is rough: in our test on one face of a metal, it went from 0.8 to 1.9 N/m with the mesh and the thickness.", "The cut breaks 12.8 Dy–Al (3.22 to 3.32 Å), 12.8 Dy–Au (3.02 to 3.17 Å), 8.5 Dy–Dy (3.68 to 3.78 Å) and 4.3 Au–Al (2.66 Å) bonds per nm², for the two new faces together.", "The slab is bare and stoichiometric. A learned potential (PET-OMat) chose its cut and starting positions, from which r²SCAN relaxed it. A reconstruction may have been missed, and no other thickness was tried.", "The values leave out spin–orbit coupling.", "The remaining notes are on the crystal's structure and ground state.", "Dy is calculated as trivalent, with its 4f electrons held in the core, so their moment and levels are left out. Its PAW file is pslibrary's, regenerated with an added f projector that was set by agreement with VASP.", "The ground state's values with spin–orbit coupling are our DFT code's without it, plus the changes that VASP finds in r²SCAN, since our DFT code can't add it with our PAW files that hold 4f electrons in the core."], "values": {"surface_energy_J_per_m2": 1.2, "work_function_eV": 3.23, "tensile_surface_stress_averaged_over_directions_N_per_m": 0.2, "outer_atoms_move_out_from_slab_middle_A": {"Dy": -0.12, "Au": -0.34}}, "structure": {"cell": {"a": 7.187, "b": 4.437, "c": 7.739}, "sites": [["Dy", "4c", 0.0083, 0.25, 0.1977], ["Au", "4c", 0.2871, 0.25, 0.9057], ["Al", "4c", 0.1729, 0.25, 0.5785]], "relaxed_in": "r²SCAN", "starting_structure": "a calculated one from the Materials Project", "slab": {"atoms": 24, "thickness_A": 10.5, "surface_cell": {"a": 4.44, "b": 10.56, "gamma": 90.0}}}, "ground_state": {"method": "r²SCAN", "program": "our DFT code", "energy_above_hull_meV_per_atom": 0, "magnetic_order_without_4f_moments": "none"}, "run_times": {"this_property": ["The learned potential PET-OMat, first guess at the structure, which DFT may not use (12 atoms): 8 s on 4 vCPUs (AMD EPYC).", "The learned potential PET-OMat, screening and relaxations of candidate slabs, 3 runs (at most 112 atoms): from 36 s (1 face) to 2.8 min (14 faces) on 16 vCPUs, summing to 4.2 min.", "Our DFT code, r²SCAN relaxation in a fixed cell, 3 runs (24 atoms, cell with vacuum, 5 steps): from 24 s (36 k-points) to 52 s (54 k-points) on 16 vCPUs, summing to 2.0 min.", "Our DFT code, r²SCAN single point, 6 runs: from 20 s (12 atoms, 910 k-points) to 91 s (24 atoms, 104 k-points, cell with vacuum) on 16 vCPUs (Intel Xeon), summing to 5.1 min.", "Together these used 3.0 vCPU-hours.", "These runs were for 3 cuts of its faces together."]}}